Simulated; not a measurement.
{"material": "amorphous Ca₀.₇Zr₀.₃O₁.₃ on 4H-SiC", "family": "amorphous insulators on GaN and silicon carbide", "design": {"channel": "4H-SiC", "host": "Ca", "guest": "Zr", "share": 0.3, "nitrogen": 0}, "what": "one periodic stack of amorphous Ca₀.₇Zr₀.₃O₁.₃ and 4H-SiC(0001), with two interfaces", "formula": "Ca30Zr13C120H24O68Si120", "method": "Quenched from the melt with the learned potential PET-MAD, and partly relaxed in r²SCAN with the channel's inner planes held. The barriers use this stack's line-up, HSE06 edges for the channel, and dielectric-dependent PBE0 edges for the vibrating glass. The channel is two mirrored halves, whose backs are capped with hydrogen and face each other across a gap.", "check_against_measurements": {"summary": "Barriers for holes were compared with 18 photoemission values from three groups, mostly of simple oxides on GaN. A change of insulator within one group's values was 0.63 eV off, against 1.03 eV for predicting no change, but among the metal oxides alone it was hardly better than predicting no change. Barriers for electrons failed the same check (1.6 eV off, no better than no change), and oxynitrides, the interface's own dipole and the other properties are unchecked.", "properties": {"barrier for holes": {"bar": "missed, with an error in a change of 0.63 eV, where 0.5 was allowed and predicting no change gives 1.03", "least_change_taken_as_resolved": "0.65 eV"}}, "failed": {"barrier for electrons": "an error in a change of 1.63 eV, against a bar of 0.50 and 1.60 for predicting no change"}}, "known_limit": "Against 12 measured cases on GaN and SiC, ten of this method's conduction edges were within about 0.8 eV, as often high as low. MgO's was about 3 eV too low, and that of an oxide of Al and Ti 1.5 eV too high. So a change in the barrier for electrons between insulators was no better than predicting none.", "caveats": ["By our own rule, a cell is partly crystallised if its cations' strongest Bragg peak is over half a perfect crystal's. Glassy ones have 0.15 to 0.4 of it, and some lie between.", "The hybrid's gaps of these glasses can miss those of real films by about 2 eV either way. Silica's is 9.9 eV against a measured 8.9 (Afanas'ev and Stesmans, 2000), and MgO's barriers on GaN are 2.3 eV for holes and 0.1 for electrons, against a measured 1.2 and 2.8 (Supardan and colleagues, 2019)."], "quench_ps": 13.8, "partly_crystallised": false, "strongest_bragg_peak_of_the_cations": 0.259, "barriers_ev": {"electrons": 0.114, "holes": 2.329}, "r2scan_gap_at_one_k_point_ev": 1.299, "largest_force_left_ev_angstrom": 0.077, "structure_from_learned_potential": {"lattice_angstrom": [[9.228, 5.328, 0.0], [-9.228, 5.328, 0.0], [0.0, 0.0, 50.301]], "sites_fractional": [["Si", 0.9998, 0.5008, 0.5432], ["Si", 0.1661, 0.8314, 0.5449], ["Si", 0.0018, 0.0008, 0.5464], ["Si", 0.1662, 0.3421, 0.546], ["Si", 0.3363, 0.669, 0.5438], ["Si", 0.3344, 0.166, 0.5458], ["Si", 0.5016, 0.4995, 0.5464], ["Si", 0.6647, 0.8326, 0.5451], ["Si", 0.502, 0.0024, 0.5448], ["Si", 0.6683, 0.3348, 0.5449], ["Si", 0.8353, 0.6683, 0.5449], ["Si", 0.8335, 0.1654, 0.5466], ["C", 0.1679, 0.6676, 0.5318], ["C", 0.3326, 0.9992, 0.5324], ["C", 0.1679, 0.1708, 0.5338], ["C", 0.3359, 0.5018, 0.5323], ["C", 0.5007, 0.836, 0.5317], ["C", 0.4996, 0.3326, 0.5327], ["C", 0.6667, 0.6663, 0.5325], ["C", 0.8348, 0.9999, 0.533], ["C", 0.6687, 0.1675, 0.5324], ["C", 0.8341, 0.5015, 0.5317], ["C", 0.0026, 0.8357, 0.5325], ["C", 0.9977, 0.3327, 0.5322], ["Si", 0.1664, 0.6665, 0.4945], ["Si", 0.3331, 0.9999, 0.495], ["Si", 0.1668, 0.1676, 0.4957], ["Si", 0.3341, 0.5, 0.4951], ["Si", 0.5003, 0.834, 0.4947], ["Si", 0.4995, 0.3332, 0.4953], ["Si", 0.6664, 0.6664, 0.4952], ["Si", 0.8338, 0.0, 0.4954], ["Si", 0.6672, 0.1667, 0.4951], ["Si", 0.8334, 0.5, 0.4946], ["Si", 0.0004, 0.8342, 0.4951], ["Si", 0.9992, 0.3329, 0.4949], ["C", 0.1667, 0.5, 0.4823], ["C", 0.3333, 0.8333, 0.4823], ["C", 0.1667, 1.0, 0.4823], ["C", 0.3333, 0.3333, 0.4823], ["C", 0.5, 0.6667, 0.4823], ["C", 0.5, 0.1667, 0.4823], ["C", 0.6667, 0.5, 0.4823], ["C", 0.8333, 0.8333, 0.4823], ["C", 0.6667, 1.0, 0.4823], ["C", 0.8333, 0.3333, 0.4823], ["C", 0.0, 0.6667, 0.4823], ["C", 0.0, 0.1667, 0.4823], ["Si", 0.1667, 0.5, 0.4447], ["Si", 0.3333, 0.8333, 0.4447], ["Si", 0.1667, 1.0, 0.4447], ["Si", 0.3333, 0.3333, 0.4447], ["Si", 0.5, 0.6667, 0.4447], ["Si", 0.5, 0.1667, 0.4447], ["Si", 0.6667, 0.5, 0.4447], ["Si", 0.8333, 0.8333, 0.4447], ["Si", 0.6667, 1.0, 0.4447], ["Si", 0.8333, 0.3333, 0.4447], ["Si", 0.0, 0.6667, 0.4447], ["Si", 0.0, 0.1667, 0.4447], ["C", 0.1667, 0.6667, 0.4322], ["C", 0.3333, 0.0, 0.4322], ["C", 0.1667, 0.1667, 0.4322], ["C", 0.3333, 0.5, 0.4322], ["C", 0.5, 0.8333, 0.4322], ["C", 0.5, 0.3333, 0.4322], ["C", 0.6667, 0.6667, 0.4322], ["C", 0.8333, 0.0, 0.4322], ["C", 0.6667, 0.1667, 0.4322], ["C", 0.8333, 0.5, 0.4322], ["C", 0.0, 0.8333, 0.4322], ["C", 0.0, 0.3333, 0.4322], ["Si", 0.1667, 0.6667, 0.3946], ["Si", 0.3333, 0.0, 0.3946], ["Si", 0.1667, 0.1667, 0.3946], ["Si", 0.3333, 0.5, 0.3946], ["Si", 0.5, 0.8333, 0.3946], ["Si", 0.5, 0.3333, 0.3946], ["Si", 0.6667, 0.6667, 0.3946], ["Si", 0.8333, 0.0, 0.3946], ["Si", 0.6667, 0.1667, 0.3946], ["Si", 0.8333, 0.5, 0.3946], ["Si", 0.0, 0.8333, 0.3946], ["Si", 0.0, 0.3333, 0.3946], ["C", 1.0, 0.5, 0.3822], ["C", 0.1667, 0.8333, 0.3822], ["C", 0.0, 0.0, 0.3822], ["C", 0.1667, 0.3333, 0.3822], ["C", 0.3333, 0.6667, 0.3822], ["C", 0.3333, 0.1667, 0.3822], ["C", 0.5, 0.5, 0.3822], ["C", 0.6667, 0.8333, 0.3822], ["C", 0.5, 1.0, 0.3822], ["C", 0.6667, 0.3333, 0.3822], ["C", 0.8333, 0.6667, 0.3822], ["C", 0.8333, 0.1667, 0.3822], ["Si", 1.0, 0.5, 0.3446], ["Si", 0.1667, 0.8333, 0.3446], ["Si", 0.0, 0.0, 0.3446], ["Si", 0.1667, 0.3333, 0.3446], ["Si", 0.3333, 0.6667, 0.3446], ["Si", 0.3333, 0.1667, 0.3446], ["Si", 0.5, 0.5, 0.3446], ["Si", 0.6667, 0.8333, 0.3446], ["Si", 0.5, 1.0, 0.3446], ["Si", 0.6667, 0.3333, 0.3446], ["Si", 0.8333, 0.6667, 0.3446], ["Si", 0.8333, 0.1667, 0.3446], ["C", 0.1667, 0.6667, 0.332], ["C", 0.3333, 0.0, 0.332], ["C", 0.1667, 0.1667, 0.332], ["C", 0.3333, 0.5, 0.332], ["C", 0.5, 0.8333, 0.332], ["C", 0.5, 0.3333, 0.332], ["C", 0.6667, 0.6667, 0.332], ["C", 0.8333, 0.0, 0.332], ["C", 0.6667, 0.1667, 0.332], ["C", 0.8333, 0.5, 0.332], ["C", 0.0, 0.8333, 0.332], ["C", 0.0, 0.3333, 0.332], ["H", 0.1667, 0.6667, 0.3108], ["H", 0.3333, 0.0, 0.3108], ["H", 0.1667, 0.1667, 0.3108], ["H", 0.3333, 0.5, 0.3108], ["H", 0.5, 0.8333, 0.3108], ["H", 0.5, 0.3333, 0.3108], ["H", 0.6667, 0.6667, 0.3108], ["H", 0.8333, 0.0, 0.3108], ["H", 0.6667, 0.1667, 0.3108], ["H", 0.8333, 0.5, 0.3108], ["H", 0.0, 0.8333, 0.3108], ["H", 0.0, 0.3333, 0.3108], ["Si", 0.9997, 0.4992, 0.998], ["Si", 0.1663, 0.8304, 0.9999], ["Si", 0.0008, 0.0001, 0.0006], ["Si", 0.1746, 0.3359, 0.9971], ["Si", 0.3363, 0.6704, 0.9982], ["Si", 0.3323, 0.166, 0.0081], ["Si", 0.5044, 0.5082, 0.9991], ["Si", 0.6707, 0.8369, 0.9992], ["Si", 0.5052, 0.0026, 0.9991], ["Si", 0.6604, 0.331, 0.9981], ["Si", 0.8375, 0.6694, 0.9993], ["Si", 0.8365, 0.1723, 0.9984], ["C", 0.1678, 0.6661, 0.0119], ["C", 0.3354, 0.9991, 0.0123], ["C", 0.166, 0.1672, 0.0131], ["C", 0.3365, 0.5038, 0.0115], ["C", 0.5029, 0.8353, 0.0121], ["C", 0.4984, 0.3366, 0.0125], ["C", 0.6705, 0.6703, 0.0123], ["C", 0.8353, 0.0033, 0.012], ["C", 0.668, 0.1694, 0.012], ["C", 0.831, 0.4984, 0.0113], ["C", 0.0027, 0.8347, 0.0129], ["C", 0.0058, 0.3353, 0.0112], ["Si", 0.1664, 0.6657, 0.0494], ["Si", 0.3337, 0.9988, 0.0507], ["Si", 0.1656, 0.1672, 0.0508], ["Si", 0.3335, 0.5012, 0.0492], ["Si", 0.5009, 0.8335, 0.0495], ["Si", 0.5007, 0.335, 0.0506], ["Si", 0.6672, 0.6676, 0.0497], ["Si", 0.8331, 0.0004, 0.0496], ["Si", 0.6677, 0.1675, 0.0495], ["Si", 0.8331, 0.4993, 0.0491], ["Si", 0.9999, 0.8327, 0.0501], ["Si", 0.0014, 0.3341, 0.049], ["C", 0.1667, 0.5, 0.0625], ["C", 0.3333, 0.8333, 0.0625], ["C", 0.1667, 1.0, 0.0625], ["C", 0.3333, 0.3333, 0.0625], ["C", 0.5, 0.6667, 0.0625], ["C", 0.5, 0.1667, 0.0625], ["C", 0.6667, 0.5, 0.0625], ["C", 0.8333, 0.8333, 0.0625], ["C", 0.6667, 1.0, 0.0625], ["C", 0.8333, 0.3333, 0.0625], ["C", 0.0, 0.6667, 0.0625], ["C", 0.0, 0.1667, 0.0625], ["Si", 0.1667, 0.5, 0.1001], ["Si", 0.3333, 0.8333, 0.1001], ["Si", 0.1667, 1.0, 0.1001], ["Si", 0.3333, 0.3333, 0.1001], ["Si", 0.5, 0.6667, 0.1001], ["Si", 0.5, 0.1667, 0.1001], ["Si", 0.6667, 0.5, 0.1001], ["Si", 0.8333, 0.8333, 0.1001], ["Si", 0.6667, 1.0, 0.1001], ["Si", 0.8333, 0.3333, 0.1001], ["Si", 0.0, 0.6667, 0.1001], ["Si", 0.0, 0.1667, 0.1001], ["C", 0.1667, 0.6667, 0.1126], ["C", 0.3333, 0.0, 0.1126], ["C", 0.1667, 0.1667, 0.1126], ["C", 0.3333, 0.5, 0.1126], ["C", 0.5, 0.8333, 0.1126], ["C", 0.5, 0.3333, 0.1126], ["C", 0.6667, 0.6667, 0.1126], ["C", 0.8333, 0.0, 0.1126], ["C", 0.6667, 0.1667, 0.1126], ["C", 0.8333, 0.5, 0.1126], ["C", 0.0, 0.8333, 0.1126], ["C", 0.0, 0.3333, 0.1126], ["Si", 0.1667, 0.6667, 0.1502], ["Si", 0.3333, 0.0, 0.1502], ["Si", 0.1667, 0.1667, 0.1502], ["Si", 0.3333, 0.5, 0.1502], ["Si", 0.5, 0.8333, 0.1502], ["Si", 0.5, 0.3333, 0.1502], ["Si", 0.6667, 0.6667, 0.1502], ["Si", 0.8333, 0.0, 0.1502], ["Si", 0.6667, 0.1667, 0.1502], ["Si", 0.8333, 0.5, 0.1502], ["Si", 0.0, 0.8333, 0.1502], ["Si", 0.0, 0.3333, 0.1502], ["C", 1.0, 0.5, 0.1626], ["C", 0.1667, 0.8333, 0.1626], ["C", 0.0, 0.0, 0.1626], ["C", 0.1667, 0.3333, 0.1626], ["C", 0.3333, 0.6667, 0.1626], ["C", 0.3333, 0.1667, 0.1626], ["C", 0.5, 0.5, 0.1626], ["C", 0.6667, 0.8333, 0.1626], ["C", 0.5, 1.0, 0.1626], ["C", 0.6667, 0.3333, 0.1626], ["C", 0.8333, 0.6667, 0.1626], ["C", 0.8333, 0.1667, 0.1626], ["Si", 1.0, 0.5, 0.2002], ["Si", 0.1667, 0.8333, 0.2002], ["Si", 0.0, 0.0, 0.2002], ["Si", 0.1667, 0.3333, 0.2002], ["Si", 0.3333, 0.6667, 0.2002], ["Si", 0.3333, 0.1667, 0.2002], ["Si", 0.5, 0.5, 0.2002], ["Si", 0.6667, 0.8333, 0.2002], ["Si", 0.5, 1.0, 0.2002], ["Si", 0.6667, 0.3333, 0.2002], ["Si", 0.8333, 0.6667, 0.2002], ["Si", 0.8333, 0.1667, 0.2002], ["C", 0.1667, 0.6667, 0.2128], ["C", 0.3333, 0.0, 0.2128], ["C", 0.1667, 0.1667, 0.2128], ["C", 0.3333, 0.5, 0.2128], ["C", 0.5, 0.8333, 0.2128], ["C", 0.5, 0.3333, 0.2128], ["C", 0.6667, 0.6667, 0.2128], ["C", 0.8333, 0.0, 0.2128], ["C", 0.6667, 0.1667, 0.2128], ["C", 0.8333, 0.5, 0.2128], ["C", 0.0, 0.8333, 0.2128], ["C", 0.0, 0.3333, 0.2128], ["H", 0.1667, 0.6667, 0.234], ["H", 0.3333, 0.0, 0.234], ["H", 0.1667, 0.1667, 0.234], ["H", 0.3333, 0.5, 0.234], ["H", 0.5, 0.8333, 0.234], ["H", 0.5, 0.3333, 0.234], ["H", 0.6667, 0.6667, 0.234], ["H", 0.8333, 0.0, 0.234], ["H", 0.6667, 0.1667, 0.234], ["H", 0.8333, 0.5, 0.234], ["H", 0.0, 0.8333, 0.234], ["H", 0.0, 0.3333, 0.234], ["O", 0.6193, 0.9139, 0.8378], ["O", 0.1421, 0.3528, 0.7843], ["O", 0.0927, 0.0592, 0.751], ["Ca", 0.1677, 0.7404, 0.7016], ["Ca", 0.8973, 0.494, 0.6613], ["Ca", 0.9845, 0.7999, 0.6092], ["O", 0.4881, 0.0625, 0.6311], ["O", 0.7246, 0.7231, 0.7109], ["Ca", 0.5739, 0.8442, 0.8834], ["Ca", 0.9201, 0.1093, 0.7363], ["Ca", 0.5004, 0.66, 0.6047], ["O", 0.9286, 0.5706, 0.7144], ["O", 0.3449, 0.6828, 0.9658], ["O", 0.0417, 0.9781, 0.8137], ["O", 0.505, 0.498, 0.5787], ["O", 0.9329, 0.6814, 0.8592], ["O", 0.9528, 0.4816, 0.9069], ["O", 0.3327, 0.6705, 0.5759], ["O", 0.7017, 0.5184, 0.9151], ["Ca", 0.7083, 0.783, 0.6675], ["Ca", 0.5544, 0.4877, 0.7019], ["O", 0.8856, 0.1027, 0.7852], ["O", 0.6748, 0.3435, 0.5766], ["Ca", 0.9718, 0.8588, 0.7173], ["Ca", 0.9583, 0.3856, 0.7978], ["Ca", 0.689, 0.2031, 0.6051], ["O", 0.5002, 0.0126, 0.5772], ["O", 0.6748, 0.8389, 0.9662], ["O", 0.9873, 0.0932, 0.6383], ["O", 0.8343, 0.178, 0.9664], ["O", 0.0742, 0.6367, 0.7982], ["Zr", 0.6842, 0.6558, 0.9393], ["Ca", 0.3444, 0.4237, 0.7619], ["Ca", 0.377, 0.289, 0.9478], ["Ca", 0.4994, 0.2287, 0.6605], ["O", 0.158, 0.3619, 0.5777], ["O", 0.6496, 0.353, 0.6935], ["O", 0.2616, 0.501, 0.6243], ["Ca", 0.1747, 0.2042, 0.6033], ["Zr", 0.6423, 0.7254, 0.7475], ["Ca", 0.2971, 0.9507, 0.8944], ["Zr", 0.1126, 0.0575, 0.6639], ["O", 0.8479, 0.6883, 0.9672], ["O", 0.1694, 0.8211, 0.578], ["O", 0.3108, 0.7893, 0.621], ["O", 0.6689, 0.0058, 0.9165], ["O", 0.1738, 0.8115, 0.7437], ["Zr", 0.1636, 0.5918, 0.6027], ["Zr", 0.507, 0.0088, 0.8259], ["O", 0.0537, 0.4022, 0.6691], ["O", 0.3735, 0.8092, 0.9102], ["Ca", 0.5864, 0.028, 0.7119], ["O", 0.7903, 0.7567, 0.7746], ["O", 0.0955, 0.7751, 0.9129], ["O", 0.2365, 0.0733, 0.9254], ["O", 0.9729, 0.0469, 0.694], ["Zr", 0.1074, 0.1417, 0.7878], ["Zr", 0.5094, 0.8552, 0.9406], ["O", 0.994, 0.4968, 0.966], ["Ca", 0.8605, 0.0342, 0.939], ["O", 0.49, 0.5719, 0.6665], ["O", 0.6487, 0.2032, 0.8109], ["O", 0.7026, 0.3605, 0.6369], ["Zr", 0.4309, 0.8827, 0.6566], ["Zr", 0.0702, 0.8981, 0.9412], ["Ca", 0.1013, 0.8088, 0.8299], ["O", 0.6394, 0.9543, 0.6663], ["O", 0.682, 0.9353, 0.7411], ["O", 0.8213, 0.2221, 0.7131], ["Ca", 0.6927, 0.5106, 0.6056], ["Zr", 0.2687, 0.4789, 0.6629], ["Zr", 0.9032, 0.6275, 0.8962], ["O", 0.8746, 0.8274, 0.921], ["O", 0.1677, 0.8313, 0.9677], ["O", 0.1994, 0.0181, 0.6273], ["Ca", 0.3157, 0.0441, 0.756], ["O", 0.3292, 0.1489, 0.5785], ["O", 0.8326, 0.1596, 0.5788], ["O", 0.0027, 0.5958, 0.6208], ["O", 0.2018, 0.3229, 0.9661], ["O", 0.0113, 0.0064, 0.9683], ["O", 0.5673, 0.4886, 0.7467], ["O", 0.7499, 0.7469, 0.6254], ["O", 0.4275, 0.9379, 0.7898], ["Ca", 0.587, 0.3345, 0.7803], ["O", 0.6256, 0.3176, 0.9667], ["O", 0.4328, 0.6564, 0.7564], ["O", 0.3066, 0.684, 0.6747], ["O", 0.3938, 0.9841, 0.6849], ["Ca", 0.885, 0.169, 0.6717], ["O", 0.6494, 0.8291, 0.5768], ["Zr", 0.3336, 0.9833, 0.6022], ["Ca", 0.2772, 0.7191, 0.7735], ["Ca", 0.1571, 0.6204, 0.9343], ["O", 0.3337, 0.2271, 0.7832], ["O", 0.522, 0.5141, 0.9668], ["Ca", 0.6662, 0.0831, 0.7729], ["Zr", 0.7729, 0.3699, 0.7253], ["O", 0.8449, 0.668, 0.5765], ["O", 0.4993, 0.9952, 0.9671], ["O", 0.3389, 0.9537, 0.8501], ["O", 0.0061, 0.9989, 0.579], ["O", 0.2794, 0.269, 0.6689], ["O", 0.0686, 0.8608, 0.6784], ["Ca", 0.8015, 0.339, 0.9399], ["Ca", 0.8204, 0.97, 0.6041], ["O", 0.5662, 0.1751, 0.7442], ["Ca", 0.9495, 0.6613, 0.7653], ["Ca", 0.8033, 0.8982, 0.8105], ["O", 0.8218, 0.4107, 0.7654], ["O", 0.5572, 0.7071, 0.919]]}, "structure_after_r2scan": {"lattice_angstrom": [[9.228, 5.328, 0.0], [-9.228, 5.328, 0.0], [0.0, 0.0, 50.301]], "sites_fractional": [["Si", 0.9961, 0.4975, 0.5372], ["Si", 0.1651, 0.8317, 0.5445], ["Si", 0.9992, 0.9976, 0.5466], ["Si", 0.1665, 0.3424, 0.5463], ["Si", 0.3385, 0.6673, 0.5434], ["Si", 0.3344, 0.1637, 0.5464], ["Si", 0.5019, 0.4973, 0.5464], ["Si", 0.6653, 0.8314, 0.5449], ["Si", 0.5011, 0.0002, 0.5446], ["Si", 0.6662, 0.33, 0.545], ["Si", 0.8331, 0.6667, 0.5447], ["Si", 0.8306, 0.1606, 0.5469], ["C", 0.1668, 0.6649, 0.5322], ["C", 0.3322, 0.9978, 0.5324], ["C", 0.167, 0.1701, 0.5349], ["C", 0.3355, 0.4995, 0.5324], ["C", 0.5008, 0.8346, 0.5317], ["C", 0.4993, 0.3303, 0.533], ["C", 0.6657, 0.6646, 0.5324], ["C", 0.8343, 0.9984, 0.5329], ["C", 0.6682, 0.1652, 0.5325], ["C", 0.8308, 0.4988, 0.5315], ["C", 0.0007, 0.8334, 0.5325], ["C", 0.9964, 0.33, 0.5326], ["Si", 0.167, 0.6669, 0.4938], ["Si", 0.3331, 0.0003, 0.495], ["Si", 0.1672, 0.1677, 0.496], ["Si", 0.3345, 0.4994, 0.495], ["Si", 0.5008, 0.8338, 0.4947], ["Si", 0.4992, 0.3323, 0.4954], ["Si", 0.6663, 0.6664, 0.4952], ["Si", 0.8332, 0.9994, 0.4954], ["Si", 0.6667, 0.1657, 0.4951], ["Si", 0.832, 0.4996, 0.4938], ["Si", 0.9999, 0.8342, 0.495], ["Si", 0.9988, 0.3315, 0.4942], ["C", 0.1667, 0.5, 0.4823], ["C", 0.3333, 0.8333, 0.4823], ["C", 0.1667, 1.0, 0.4823], ["C", 0.3333, 0.3333, 0.4823], ["C", 0.5, 0.6667, 0.4823], ["C", 0.5, 0.1667, 0.4823], ["C", 0.6667, 0.5, 0.4823], ["C", 0.8333, 0.8333, 0.4823], ["C", 0.6667, 1.0, 0.4823], ["C", 0.8333, 0.3333, 0.4823], ["C", 0.0, 0.6667, 0.4823], ["C", 0.0, 0.1667, 0.4823], ["Si", 0.1667, 0.5, 0.4447], ["Si", 0.3333, 0.8333, 0.4447], ["Si", 0.1667, 1.0, 0.4447], ["Si", 0.3333, 0.3333, 0.4447], ["Si", 0.5, 0.6667, 0.4447], ["Si", 0.5, 0.1667, 0.4447], ["Si", 0.6667, 0.5, 0.4447], ["Si", 0.8333, 0.8333, 0.4447], ["Si", 0.6667, 1.0, 0.4447], ["Si", 0.8333, 0.3333, 0.4447], ["Si", 0.0, 0.6667, 0.4447], ["Si", 0.0, 0.1667, 0.4447], ["C", 0.1667, 0.6667, 0.4322], ["C", 0.3333, 0.0, 0.4322], ["C", 0.1667, 0.1667, 0.4322], ["C", 0.3333, 0.5, 0.4322], ["C", 0.5, 0.8333, 0.4322], ["C", 0.5, 0.3333, 0.4322], ["C", 0.6667, 0.6667, 0.4322], ["C", 0.8333, 0.0, 0.4322], ["C", 0.6667, 0.1667, 0.4322], ["C", 0.8333, 0.5, 0.4322], ["C", 0.0, 0.8333, 0.4322], ["C", 0.0, 0.3333, 0.4322], ["Si", 0.1667, 0.6667, 0.3946], ["Si", 0.3333, 0.0, 0.3946], ["Si", 0.1667, 0.1667, 0.3946], ["Si", 0.3333, 0.5, 0.3946], ["Si", 0.5, 0.8333, 0.3946], ["Si", 0.5, 0.3333, 0.3946], ["Si", 0.6667, 0.6667, 0.3946], ["Si", 0.8333, 0.0, 0.3946], ["Si", 0.6667, 0.1667, 0.3946], ["Si", 0.8333, 0.5, 0.3946], ["Si", 0.0, 0.8333, 0.3946], ["Si", 0.0, 0.3333, 0.3946], ["C", 1.0, 0.5, 0.3822], ["C", 0.1667, 0.8333, 0.3822], ["C", 0.0, 0.0, 0.3822], ["C", 0.1667, 0.3333, 0.3822], ["C", 0.3333, 0.6667, 0.3822], ["C", 0.3333, 0.1667, 0.3822], ["C", 0.5, 0.5, 0.3822], ["C", 0.6667, 0.8333, 0.3822], ["C", 0.5, 1.0, 0.3822], ["C", 0.6667, 0.3333, 0.3822], ["C", 0.8333, 0.6667, 0.3822], ["C", 0.8333, 0.1667, 0.3822], ["Si", 1.0, 0.5, 0.3446], ["Si", 0.1667, 0.8333, 0.3446], ["Si", 0.0, 0.0, 0.3446], ["Si", 0.1667, 0.3333, 0.3446], ["Si", 0.3333, 0.6667, 0.3446], ["Si", 0.3333, 0.1667, 0.3446], ["Si", 0.5, 0.5, 0.3446], ["Si", 0.6667, 0.8333, 0.3446], ["Si", 0.5, 1.0, 0.3446], ["Si", 0.6667, 0.3333, 0.3446], ["Si", 0.8333, 0.6667, 0.3446], ["Si", 0.8333, 0.1667, 0.3446], ["C", 0.1667, 0.6667, 0.332], ["C", 0.3333, 0.0, 0.332], ["C", 0.1667, 0.1667, 0.332], ["C", 0.3333, 0.5, 0.332], ["C", 0.5, 0.8333, 0.332], ["C", 0.5, 0.3333, 0.332], ["C", 0.6667, 0.6667, 0.332], ["C", 0.8333, 0.0, 0.332], ["C", 0.6667, 0.1667, 0.332], ["C", 0.8333, 0.5, 0.332], ["C", 0.0, 0.8333, 0.332], ["C", 0.0, 0.3333, 0.332], ["H", 0.1667, 0.6667, 0.3108], ["H", 0.3333, 0.0, 0.3108], ["H", 0.1667, 0.1667, 0.3108], ["H", 0.3333, 0.5, 0.3108], ["H", 0.5, 0.8333, 0.3108], ["H", 0.5, 0.3333, 0.3108], ["H", 0.6667, 0.6667, 0.3108], ["H", 0.8333, 0.0, 0.3108], ["H", 0.6667, 0.1667, 0.3108], ["H", 0.8333, 0.5, 0.3108], ["H", 0.0, 0.8333, 0.3108], ["H", 0.0, 0.3333, 0.3108], ["Si", 0.9979, 0.4984, 0.9984], ["Si", 0.1645, 0.8298, 0.0002], ["Si", 0.9985, 0.9999, 0.001], ["Si", 0.1715, 0.3354, 0.9977], ["Si", 0.3336, 0.6689, 0.9987], ["Si", 0.3317, 0.1654, 0.0086], ["Si", 0.5019, 0.5066, 0.9998], ["Si", 0.6686, 0.8359, 0.9997], ["Si", 0.5036, 0.0025, 0.9995], ["Si", 0.6598, 0.3309, 0.9986], ["Si", 0.8361, 0.669, 0.9996], ["Si", 0.8345, 0.1718, 0.9987], ["C", 0.166, 0.6655, 0.012], ["C", 0.3338, 0.9985, 0.0124], ["C", 0.1651, 0.1668, 0.0131], ["C", 0.3344, 0.5029, 0.0117], ["C", 0.501, 0.8346, 0.0121], ["C", 0.4974, 0.336, 0.0128], ["C", 0.6692, 0.6696, 0.0123], ["C", 0.8333, 0.0029, 0.0121], ["C", 0.6667, 0.1689, 0.0122], ["C", 0.8303, 0.4987, 0.0115], ["C", 0.0012, 0.8345, 0.013], ["C", 0.0036, 0.3346, 0.0114], ["Si", 0.1659, 0.6655, 0.0495], ["Si", 0.3334, 0.9987, 0.0508], ["Si", 0.1656, 0.167, 0.0509], ["Si", 0.3331, 0.5011, 0.0494], ["Si", 0.5007, 0.8334, 0.0496], ["Si", 0.5003, 0.3347, 0.0509], ["Si", 0.667, 0.6675, 0.0498], ["Si", 0.8326, 0.0002, 0.0497], ["Si", 0.6676, 0.1672, 0.0495], ["Si", 0.833, 0.4993, 0.0492], ["Si", 0.9995, 0.8326, 0.0501], ["Si", 0.001, 0.3341, 0.0491], ["C", 0.1667, 0.5, 0.0625], ["C", 0.3333, 0.8333, 0.0625], ["C", 0.1667, 1.0, 0.0625], ["C", 0.3333, 0.3333, 0.0625], ["C", 0.5, 0.6667, 0.0625], ["C", 0.5, 0.1667, 0.0625], ["C", 0.6667, 0.5, 0.0625], ["C", 0.8333, 0.8333, 0.0625], ["C", 0.6667, 1.0, 0.0625], ["C", 0.8333, 0.3333, 0.0625], ["C", 0.0, 0.6667, 0.0625], ["C", 0.0, 0.1667, 0.0625], ["Si", 0.1667, 0.5, 0.1001], ["Si", 0.3333, 0.8333, 0.1001], ["Si", 0.1667, 1.0, 0.1001], ["Si", 0.3333, 0.3333, 0.1001], ["Si", 0.5, 0.6667, 0.1001], ["Si", 0.5, 0.1667, 0.1001], ["Si", 0.6667, 0.5, 0.1001], ["Si", 0.8333, 0.8333, 0.1001], ["Si", 0.6667, 1.0, 0.1001], ["Si", 0.8333, 0.3333, 0.1001], ["Si", 0.0, 0.6667, 0.1001], ["Si", 0.0, 0.1667, 0.1001], ["C", 0.1667, 0.6667, 0.1126], ["C", 0.3333, 0.0, 0.1126], ["C", 0.1667, 0.1667, 0.1126], ["C", 0.3333, 0.5, 0.1126], ["C", 0.5, 0.8333, 0.1126], ["C", 0.5, 0.3333, 0.1126], ["C", 0.6667, 0.6667, 0.1126], ["C", 0.8333, 0.0, 0.1126], ["C", 0.6667, 0.1667, 0.1126], ["C", 0.8333, 0.5, 0.1126], ["C", 0.0, 0.8333, 0.1126], ["C", 0.0, 0.3333, 0.1126], ["Si", 0.1667, 0.6667, 0.1502], ["Si", 0.3333, 0.0, 0.1502], ["Si", 0.1667, 0.1667, 0.1502], ["Si", 0.3333, 0.5, 0.1502], ["Si", 0.5, 0.8333, 0.1502], ["Si", 0.5, 0.3333, 0.1502], ["Si", 0.6667, 0.6667, 0.1502], ["Si", 0.8333, 0.0, 0.1502], ["Si", 0.6667, 0.1667, 0.1502], ["Si", 0.8333, 0.5, 0.1502], ["Si", 0.0, 0.8333, 0.1502], ["Si", 0.0, 0.3333, 0.1502], ["C", 1.0, 0.5, 0.1626], ["C", 0.1667, 0.8333, 0.1626], ["C", 0.0, 0.0, 0.1626], ["C", 0.1667, 0.3333, 0.1626], ["C", 0.3333, 0.6667, 0.1626], ["C", 0.3333, 0.1667, 0.1626], ["C", 0.5, 0.5, 0.1626], ["C", 0.6667, 0.8333, 0.1626], ["C", 0.5, 1.0, 0.1626], ["C", 0.6667, 0.3333, 0.1626], ["C", 0.8333, 0.6667, 0.1626], ["C", 0.8333, 0.1667, 0.1626], ["Si", 1.0, 0.5, 0.2002], ["Si", 0.1667, 0.8333, 0.2002], ["Si", 0.0, 0.0, 0.2002], ["Si", 0.1667, 0.3333, 0.2002], ["Si", 0.3333, 0.6667, 0.2002], ["Si", 0.3333, 0.1667, 0.2002], ["Si", 0.5, 0.5, 0.2002], ["Si", 0.6667, 0.8333, 0.2002], ["Si", 0.5, 1.0, 0.2002], ["Si", 0.6667, 0.3333, 0.2002], ["Si", 0.8333, 0.6667, 0.2002], ["Si", 0.8333, 0.1667, 0.2002], ["C", 0.1667, 0.6667, 0.2128], ["C", 0.3333, 0.0, 0.2128], ["C", 0.1667, 0.1667, 0.2128], ["C", 0.3333, 0.5, 0.2128], ["C", 0.5, 0.8333, 0.2128], ["C", 0.5, 0.3333, 0.2128], ["C", 0.6667, 0.6667, 0.2128], ["C", 0.8333, 0.0, 0.2128], ["C", 0.6667, 0.1667, 0.2128], ["C", 0.8333, 0.5, 0.2128], ["C", 0.0, 0.8333, 0.2128], ["C", 0.0, 0.3333, 0.2128], ["H", 0.1667, 0.6667, 0.234], ["H", 0.3333, 0.0, 0.234], ["H", 0.1667, 0.1667, 0.234], ["H", 0.3333, 0.5, 0.234], ["H", 0.5, 0.8333, 0.234], ["H", 0.5, 0.3333, 0.234], ["H", 0.6667, 0.6667, 0.234], ["H", 0.8333, 0.0, 0.234], ["H", 0.6667, 0.1667, 0.234], ["H", 0.8333, 0.5, 0.234], ["H", 0.0, 0.8333, 0.234], ["H", 0.0, 0.3333, 0.234], ["O", 0.5863, 0.8969, 0.8381], ["O", 0.1043, 0.3262, 0.7862], ["O", 0.0455, 0.0051, 0.7519], ["Ca", 0.1875, 0.7395, 0.701], ["Ca", 0.9319, 0.4876, 0.6556], ["Ca", 0.9855, 0.7843, 0.6072], ["O", 0.4838, 0.0517, 0.6313], ["O", 0.7217, 0.678, 0.7183], ["Ca", 0.5545, 0.8331, 0.885], ["Ca", 0.8742, 0.0477, 0.734], ["Ca", 0.5198, 0.6643, 0.6048], ["O", 0.9489, 0.5496, 0.7001], ["O", 0.3401, 0.68, 0.9662], ["O", 0.0165, 0.9534, 0.8129], ["O", 0.5046, 0.4938, 0.5787], ["O", 0.9076, 0.6874, 0.8601], ["O", 0.9451, 0.4862, 0.9069], ["O", 0.3379, 0.6681, 0.5756], ["O", 0.6917, 0.5155, 0.9158], ["Ca", 0.7052, 0.7515, 0.6699], ["Ca", 0.5336, 0.4472, 0.7088], ["O", 0.8413, 0.0612, 0.7849], ["O", 0.6771, 0.3366, 0.5768], ["Ca", 0.966, 0.8215, 0.7167], ["Ca", 0.8908, 0.3251, 0.7955], ["Ca", 0.6865, 0.1924, 0.6052], ["O", 0.5003, 0.0078, 0.5772], ["O", 0.6708, 0.8364, 0.9664], ["O", 0.9937, 0.0846, 0.6371], ["O", 0.831, 0.177, 0.9666], ["O", 0.0188, 0.5932, 0.8023], ["Zr", 0.6752, 0.6522, 0.9403], ["Ca", 0.3412, 0.4287, 0.7832], ["Ca", 0.3636, 0.2921, 0.9477], ["Ca", 0.5002, 0.2132, 0.6623], ["O", 0.1539, 0.3693, 0.5784], ["O", 0.6208, 0.2973, 0.7033], ["O", 0.2944, 0.4888, 0.6253], ["Ca", 0.1721, 0.1924, 0.6028], ["Zr", 0.6099, 0.6915, 0.7521], ["Ca", 0.2975, 0.9602, 0.8984], ["Zr", 0.109, 0.036, 0.6632], ["O", 0.8467, 0.689, 0.9672], ["O", 0.1685, 0.8216, 0.5771], ["O", 0.3123, 0.7731, 0.6205], ["O", 0.6612, 0.997, 0.9167], ["O", 0.1207, 0.7575, 0.7457], ["Zr", 0.1843, 0.5619, 0.6029], ["Zr", 0.475, 0.9952, 0.8284], ["O", 0.0586, 0.3709, 0.6659], ["O", 0.3658, 0.8067, 0.9118], ["Ca", 0.5697, 0.0448, 0.7154], ["O", 0.7416, 0.7212, 0.7814], ["O", 0.0892, 0.7777, 0.9129], ["O", 0.2241, 0.0722, 0.9277], ["O", 0.9423, 0.9964, 0.6912], ["Zr", 0.0655, 0.1103, 0.7863], ["Zr", 0.5036, 0.8509, 0.9422], ["O", 0.9912, 0.4958, 0.9664], ["Ca", 0.8553, 0.0341, 0.9394], ["O", 0.4889, 0.5416, 0.6739], ["O", 0.6184, 0.1709, 0.8072], ["O", 0.7077, 0.3497, 0.6395], ["Zr", 0.4372, 0.865, 0.6544], ["Zr", 0.0582, 0.8914, 0.9427], ["Ca", 0.087, 0.7958, 0.8326], ["O", 0.6457, 0.9208, 0.6549], ["O", 0.6377, 0.8904, 0.7376], ["O", 0.8231, 0.1998, 0.7122], ["Ca", 0.6887, 0.4963, 0.6058], ["Zr", 0.2762, 0.457, 0.664], ["Zr", 0.8914, 0.6308, 0.8971], ["O", 0.8648, 0.8207, 0.9214], ["O", 0.164, 0.8292, 0.9678], ["O", 0.191, 0.9971, 0.6266], ["Ca", 0.2558, 0.9829, 0.7642], ["O", 0.3304, 0.1444, 0.5791], ["O", 0.8339, 0.1549, 0.5791], ["O", 0.0102, 0.5626, 0.614], ["O", 0.1943, 0.3221, 0.9665], ["O", 0.0039, 0.0054, 0.9687], ["O", 0.5031, 0.4643, 0.7518], ["O", 0.7515, 0.7242, 0.6267], ["O", 0.3439, 0.8848, 0.7985], ["Ca", 0.5484, 0.2778, 0.7737], ["O", 0.6267, 0.3203, 0.9672], ["O", 0.4337, 0.6712, 0.773], ["O", 0.3078, 0.6636, 0.6732], ["O", 0.4046, 0.9649, 0.6841], ["Ca", 0.8762, 0.1389, 0.6696], ["O", 0.6559, 0.8291, 0.5768], ["Zr", 0.3317, 0.9709, 0.6019], ["Ca", 0.2174, 0.6658, 0.7784], ["Ca", 0.151, 0.6231, 0.935], ["O", 0.2917, 0.1959, 0.785], ["O", 0.5159, 0.511, 0.9674], ["Ca", 0.5793, 0.9634, 0.7756], ["Zr", 0.8143, 0.3776, 0.7198], ["O", 0.8375, 0.6566, 0.5762], ["O", 0.4961, 0.9949, 0.9673], ["O", 0.3259, 0.962, 0.8546], ["O", 0.0014, 0.9915, 0.5793], ["O", 0.2777, 0.2408, 0.6698], ["O", 0.0866, 0.8515, 0.6788], ["Ca", 0.7994, 0.3408, 0.9408], ["Ca", 0.8191, 0.9613, 0.606], ["O", 0.4855, 0.0764, 0.7519], ["Ca", 0.905, 0.6442, 0.7725], ["Ca", 0.7774, 0.8721, 0.8155], ["O", 0.7984, 0.4031, 0.7591], ["O", 0.5446, 0.6974, 0.9197]]}, "definitions": "The barrier for holes is the channel's valence edge less the insulator's, and that for electrons is the insulator's conduction edge less the channel's. By our own rule, the glass's valence edge passes over one filled level for every 20 anions, which in oxides usually puts it 0.2 to 0.7 eV under the highest, and with nitrogen can put it further. Its conduction edge passes over up to as many empty levels that are spread over fewer than ten atoms.", "run_times": ["r²SCAN and HSE06 on the channel's crystal (8 atoms): 8 s on 16 vCPUs (Intel Xeon).", "melt, quench and vibrations of the glass with PET-MAD, 6 runs (108 atoms): 2,008 to 2,227 s each on 4 vCPUs (AMD EPYC).", "r²SCAN relaxation of the glass in the DFT code, 6 runs (108 atoms): 171 to 905 s each on 16 vCPUs (Intel Xeon).", "levels of the glass in the DFT code, once with HSE06 and twice with dielectric-dependent PBE0, 6 runs (108 atoms): 386 to 726 s each on 16 vCPUs (Intel Xeon).", "melt and quench of the insulator on the channel with PET-MAD, 10 runs (279 atoms): 789 to 1,570 s each on 16 vCPUs (AMD EPYC, Intel Xeon).", "r²SCAN relaxation of the stack in the DFT code, 10 runs (375 atoms): 189 to 492 s each on 16 vCPUs (Intel Xeon)."]}